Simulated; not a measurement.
{"formula": "FeV2O6", "space_group": "C2/c", "property": "relaxed structure and formation energy", "method": {"name": "r²SCAN+U (U = 2.5 eV on Fe and 1 eV on V)", "program": "dft", "known_error": "On oxides and halides with a U in our tests, it missed measured formation enthalpies by 0.03 eV per atom and volumes by 1% on average. Its competing phases and elements may have used any of our builds. Put on one zero, their energies agreed within 0.13 meV per atom in nine of ten, but about one magnetic run in fifty ended in another state."}, "notes": ["The hull is built from a list of measured and predicted phases of these elements, in the same method. Most of those were relaxed by a learned potential and then loosely by DFT, which in a few left the potential's cell as it was.", "The energies of the metals with a U, and of O₂, F₂ and Cl₂, each have a shift that is fitted to measured formation enthalpies.", "A label such as O1 counts that element's sites, in the structure's order.", "The formation energy is relative to Fe's fitted energy, V's fitted energy and O₂'s fitted energy.", "The relaxed crystal is itself among the listed phases, one from the Materials Project.", "Its gap is called direct or indirect in the zone of the magnetic cell, which is twice as large as the crystal's primitive cell and folds its bands.", "In our tests on oxides, the gap in r²SCAN with a U missed measured ones by 0.5 eV on average, and was about as often too wide as too narrow.", "r²SCAN+U can choose the wrong magnetic order, or give one to a crystal that really has none."], "caution": "Some of these results are doubtful; see the notes after them.", "values": {"formation_energy_eV_per_atom": -2.188, "energy_above_hull_meV_per_atom": 15, "band_gap_eV": 1.3, "gap_is_direct": false, "least_direct_gap_eV": 1.36, "density_g_per_cm3": 3.43, "volume_Å3_per_atom": 13.63, "magnetic_order": "antiferromagnetic", "kind_of_order_is_decided_in_this_method": true, "net_moment_μB_per_formula_unit": 0.0, "dimensions_of_bonding": 3, "is_polar": false, "nearest_neighbours_Å": {"V–O": 1.65, "Fe–O": 2.05}, "neighbours": {"Fe": "6 O (2 at 2.05, 2 at 2.11 and 2 at 2.19 Å) [FeO₆ octahedron, angles 80 to 98°]", "V": "4 O (1 at 1.65, 1 at 1.69 and 2 at 1.77 Å) [VO₄ tetrahedron]", "O1": "1 V at 1.69 Å and 2 Fe at 2.11 and 2.19 Å", "O2": "2 V at 1.77 Å (141° apart)", "O3": "1 V at 1.65 Å and 1 Fe at 2.05 Å (V–O–Fe 150°)"}, "shortest_distances_of_other_pairs_Å": {"Fe–Fe": 3.29, "V–V": 3.33, "Fe–V": 3.35}, "lowest_mixture_of_other_formulas": [{"formula": "Fe2V4O13", "space_group": "P2_1/c", "share_of_atoms": 0.528, "formation_energy_eV_per_atom": -2.169, "structure_is_from": "the Materials Project"}, {"formula": "VO2", "space_group": "P2_1/c", "share_of_atoms": 0.333, "formation_energy_eV_per_atom": -2.465, "structure_is_from": "our own calculations"}, {"formula": "Fe2O3", "space_group": "R-3c", "share_of_atoms": 0.139, "formation_energy_eV_per_atom": -1.703, "structure_is_from": "the Materials Project"}], "energy_above_that_mixture_meV_per_atom": 15}, "measured": ["Measured on Fe(VO3)2 (phase not stated): formation enthalpy -1899 kJ/mol, or -2.187 eV/atom (298 K).", "Measured on Fe(VO3)2 (phase not stated): formation enthalpy -1899 kJ/mol (298 K)."], "structure": {"cell": {"a": 9.964, "b": 9.056, "c": 5.803, "beta": 110.42}, "sites": [["Fe", "4e", 0, 0.086, 0.25], ["V", "8f", 0.2021, 0.4101, 0.2413], ["O", "8f", 0.1177, 0.0797, 0.647], ["O", "8f", 0.1388, 0.4917, 0.946], ["O", "8f", 0.1458, 0.238, 0.2225]], "relaxed_in": "r²SCAN+U (U = 2.5 eV on Fe and 1 eV on V)", "before_relaxation": {"source": "a calculated one from the Materials Project", "space_group": "C2/c", "cell": {"a": 9.951, "b": 8.916, "c": 5.755, "beta": 110.41}, "sites": [["Fe", "4e", 0, 0.0843, 0.25], ["V", "8f", 0.2025, 0.4074, 0.2447], ["O", "8f", 0.114, 0.0776, 0.6383], ["O", "8f", 0.1382, 0.4881, 0.9458], ["O", "8f", 0.1447, 0.2294, 0.23]]}}, "notes_on_the_results": {"notes": ["A learned potential took the relaxation's first steps, and DFT finished it. Its relaxation looked for no distortion of lower symmetry, except any that an order of spins or orbitals brings. A separate calculation of its harmonic phonons, in the same method, gave an imaginary mode. That may mean that the crystal would distort at 0 K, but in a metal or a magnet it can also be only an error of that calculation. These values are for the structure as given.", "Through its 6 O, Fe shares edges with 2 Fe, and corners with 6 V. Through its 4 O, V shares corners with 3 Fe and 2 V (V–O–V 141°).", "Another structure of this formula, one built by analogy with a form of NiV₂O₆, in space group P-1, lies 12 meV per atom above the crystal.", "Occupations of the d shells' natural orbitals, out of 1 for each spin, with U = 2.5 eV on Fe and 1 eV on V: Fe, majority 1.00, 0.99 × 2, 0.98, 0.97 and minority 0.95, 0.12, 0.09, 0.04, 0.03; V, majority 0.36, 0.35, 0.33, 0.29 × 2 and minority 0.36 × 2, 0.32, 0.29, 0.26.", "The electrons with a U may settle in several states, and this is the lowest that a search found in this cell."]}, "run_times": {"relaxation_and_ground_state": ["r²SCAN+U single point, 11 runs: from 10 s to 31 s (both of those: 18 atoms, 36 k-points, spin-polarised) on 4 vCPUs, summing to 3.5 min.", "r²SCAN+U single point, 9 runs (spin-polarised): from 12 s (18 atoms, 168 k-points) to 27 s (36 atoms, 30 k-points, light settings) on 16 vCPUs (AMD EPYC), summing to 3.0 min.", "r²SCAN+U single point (36 atoms, 84 k-points, spin-polarised): 4 s on one H100 GPU.", "r²SCAN+U search for the lowest filling of the orbitals, 2 runs (spin-polarised, light settings): 38 s (36 atoms, 6 k-points) and 2.0 min (18 atoms, 12 k-points) on 4 vCPUs (Intel Xeon).", "r²SCAN+U relaxation (18 atoms, 36 k-points, spin-polarised, 7 steps): 12 s on 16 vCPUs (AMD EPYC).", "r²SCAN+U single point with band energies (36 atoms, 84 k-points, bands at 82 k-points, spin-polarised): 47 s on 16 vCPUs (AMD EPYC).", "r²SCAN+U single point with band energies (36 atoms, 84 k-points, bands at 44 k-points, spin-polarised): 4 s on one H100 GPU.", "Together these used 88 vCPU-minutes and 8 s of an H100."]}}